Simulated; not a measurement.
{"formula": "Na2SnF6", "space_group": "P4_2/mnm", "property": "band gap", "method": {"name": "HSE06, without phonons or spin–orbit coupling, but for the values that name the coupling", "program": "dft"}, "notes": ["The change that spin–orbit coupling makes to the gap is from HSE06 made self-consistent with it."], "structure": {"cell": {"a": 5.043, "c": 10.069}, "sites": [["Na", "4e", 0, 0, 0.3363], ["Sn", "2a", 0, 0, 0], ["F", "4f", 0.2772, 0.2772, 0], ["F", "8j", 0.3135, 0.3135, 0.3549]], "relaxed_in": "r²SCAN", "starting_structure": "a calculated one from the Materials Project"}, "values": {"band_gap_eV": 7.67, "gap_type": "direct", "valence_top_at": "Γ", "conduction_bottom_at": "Γ", "least_direct_gap_eV": 7.67, "band_gap_with_spin_orbit_eV": 7.67, "least_direct_gap_with_spin_orbit_eV": 7.67}, "ground_state": {"method": "r²SCAN", "program": "dft", "energy_above_hull_meV_per_atom": 0, "band_gap_eV": 6.2, "band_gap_with_spin_orbit_eV": 6.21, "magnetic_order": "none"}, "notes_on_the_results": {"on_the_method": {"known_error": "In our tests on 19 halides to which it gave over 6 eV, HSE06 was 2 eV narrower than the measured gap on average."}}, "run_times": {"this_property": ["HSE06 single point with band energies (18 atoms, 18 k-points, bands at 4 k-points): 13 s on 16 vCPUs (AMD EPYC).", "HSE06 single point (18 atoms, 18 k-points): 10 s on 16 vCPUs (AMD EPYC).", "HSE06+SOC single point (18 atoms, 18 k-points): 38 s on 16 vCPUs (AMD EPYC).", "Together these used 16 vCPU-minutes."]}}